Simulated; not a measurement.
{"material": "amorphous SiO₂/largely crystalline HfO₂ with an oxide layer of 50% Ag and 50% Tl", "family": "dipole layers between amorphous silica and largely crystalline hafnia", "design": {"dopant": "Ag", "codopant": "Tl", "share": 50}, "added_cations_1e14_per_cm2": {"Ag": 3.63, "Tl": 3.63}, "method": "Learned potentials made this structure. NEP89 quenched the two films, and PET-MAD relaxed them, and then, with every mass set to 25 u, melted the middle of the stack at 5000 K, held it at 3200 K for 4.5 ps, cooled it to 1400 K in 9 ps and then to 100 K, and relaxed it. r²SCAN at 500 eV (PAW, Γ point, dipole correction) then relaxed it for up to 12 steps, towards 0.12 eV/Å. Atoms tagged 0 stayed where the potentials put them, and those tagged 2 moved as one body. The undoped stacks' and crystalline oxides' values were calculated beforehand in the DFT code, with the same PAW files. A threshold shift is the vacuum step of a blank, which is the same stack with a layer of HfO₂, less this stack's.", "check_against_measurements": "This method missed its check: for six elements, differences between mean shifts were 0.32 V off, where 0.25 was allowed and predicting no change gives 0.44. That supports a large change's direction, and not its size. The other quantities are unchecked. No measured shift was compared for Ag. No measured shift was compared for Tl.", "limits": "There is no silicon channel, gate metal or fixed charge, and the layer was put at the interface by hand. The potentials have no explicit long-range electrostatics. PET-MAD's energies favour large dipoles more than r²SCAN's do, so it probably exaggerates differences between layers. The slab's free faces can set its gap. The melt's height is fixed by an assumed volume for each oxide, which the added thickness mostly repeats.", "note": "This is one small glass. Its step scatters from glass to glass by 0.6 to 1.2 V, depending on the layer, so only the mean of many is a prediction. A state's shares are as the DFT code divides it among the atoms, and another division would give other shares.", "zero_of_the_shifts": "The blank only adds HfO₂ to HfO₂, which should shift nothing, yet its vacuum step lies 0.26 ± 0.05 V from that of the stack with no layer, for an unknown cause. So the zero of these shifts is unsure by about that much, and those from the blank were mostly more negative than the measured ones.", "threshold_shift_of_all_cells_V": {"mean": -0.949, "standard_error": 0.081, "cells": 123, "mean_from_the_stack_with_no_layer": -0.672}, "r2SCAN": {"vacuum_step_hafnia_less_silica_eV": -1.232, "slab_gap_eV": 3.043, "highest_filled_state_shares": {"O": 0.39, "Si": 0.01, "Hf": 0.02, "Ag": 0.56, "Tl": 0.01}, "lowest_empty_state_shares": {"O": 0.4, "Si": 0.02, "Hf": 0.06, "Ag": 0.31, "Tl": 0.2}, "threshold_shift_V": 0.465, "largest_force_left_eV_per_angstrom": 0.114, "dopants": {"Ag": {"effective_coordination_number": 3.55, "oxygen_bond_angstrom": 2.318, "share_of_its_oxygens_on_Si": 0.45, "share_of_its_oxygens_on_Hf": 0.64}, "Tl": {"effective_coordination_number": 3.66, "oxygen_bond_angstrom": 2.688, "share_of_its_oxygens_on_Si": 0.53, "share_of_its_oxygens_on_Hf": 0.6}}, "Si_O_Si_bridges": 45, "oxygens_on_one_Si": 6, "O_O_bonds": 0}, "structure_from_the_learned_potentials": {"cell_angstrom": [10.5, 10.5, 29.0], "elements": "O Si Si O O Si Si O O Si O O O O O O Si Si O O O O O Si O O O O O Si O O Si Si Si O O O O O Si O Si O O Si O Si O O O O O O Si Si Si O Si O Si O O O O O Si Si Si O O O O O Hf O O O O O Hf O Hf O Hf O O O O Hf O O O O O Hf O Hf Hf O Hf O O Hf Hf O O O O Hf O O Hf O O Hf Hf O Hf Hf O Hf Hf O O O Hf O O O O Hf O Hf O O Hf Hf O O O O O O O Ag O Ag Ag O Tl Ag O Tl Tl Tl", "tags": "100010010110110111110011000011111010011100101100100110011100101100100111222212212121221211222221122221211212112212211212111111212112211222111111111111111111", "positions_angstrom": [[3.288, 4.346, 9.809], [0.858, 0.258, 6.642], [0.683, 7.931, 6.295], [0.767, 7.976, 7.925], [9.052, 5.135, 11.755], [5.648, 7.048, 6.549], [1.409, 3.101, 6.708], [4.514, 6.118, 12.843], [6.904, 7.275, 5.497], [1.644, 3.224, 12.403], [1.93, 8.9, 10.236], [8.52, 2.298, 8.17], [2.25, 4.725, 12.618], [5.242, 2.763, 11.994], [2.857, 6.079, 8.014], [2.522, 2.212, 13.333], [1.457, 7.75, 11.302], [5.176, 1.7, 10.842], [8.01, 9.89, 11.601], [1.582, 6.397, 10.37], [10.346, 3.455, 6.449], [1.143, 9.414, 5.761], [2.656, 6.205, 14.832], [9.241, 8.888, 11.08], [4.306, 6.373, 5.893], [8.108, 4.556, 6.948], [7.948, 8.412, 7.582], [8.141, 2.042, 5.697], [5.341, 0.179, 11.562], [7.681, 2.614, 9.539], [0.066, 3.226, 12.761], [8.347, 7.577, 11.042], [5.256, 6.7, 11.508], [8.178, 8.204, 5.961], [6.428, 9.538, 11.159], [1.36, 10.481, 8.165], [1.685, 6.778, 5.767], [1.654, 2.682, 10.889], [6.401, 9.286, 9.575], [1.368, 2.06, 15.715], [8.206, 0.493, 6.25], [6.148, 6.028, 7.697], [9.045, 3.555, 12.214], [6.993, 0.261, 7.345], [2.375, 7.466, 12.589], [2.491, 1.425, 14.764], [1.627, 2.932, 8.295], [8.802, 3.104, 6.774], [9.918, 9.434, 9.71], [5.395, 8.51, 7.278], [6.852, 3.969, 9.2], [8.67, 2.748, 10.833], [4.203, 6.73, 10.272], [9.749, 0.4, 6.765], [2.838, 5.842, 6.42], [2.632, 2.879, 9.62], [8.108, 6.03, 10.817], [6.546, 5.789, 11.196], [6.639, 9.308, 8.014], [1.596, 1.596, 6.074], [2.922, 6.056, 13.28], [2.412, 4.269, 6.135], [5.789, 8.206, 11.866], [6.512, 1.569, 9.879], [9.667, 7.594, 5.771], [8.064, 9.692, 5.256], [2.962, 5.9, 9.605], [0.899, 9.18, 9.016], [7.376, 5.182, 8.266], [8.436, 5.907, 9.23], [8.126, 3.299, 13.491], [3.868, 1.818, 9.807], [4.549, 6.548, 21.933], [4.219, 8.297, 23.744], [3.071, 10.048, 23.318], [7.028, 4.798, 23.698], [8.912, 6.326, 19.101], [9.472, 8.301, 23.741], [7.071, 10.051, 21.738], [0.795, 6.591, 18.075], [0.407, 1.298, 22.211], [9.597, 1.074, 16.562], [5.664, 4.797, 22.219], [7.955, 8.642, 18.729], [3.074, 3.047, 23.315], [1.776, 4.803, 23.694], [1.925, 10.383, 14.605], [7.077, 6.542, 21.736], [5.414, 10.331, 17.939], [6.622, 10.031, 19.486], [4.547, 3.048, 21.925], [4.545, 10.051, 21.933], [9.798, 6.551, 21.928], [1.774, 1.298, 23.684], [9.472, 4.803, 23.744], [9.717, 1.601, 18.454], [3.516, 5.686, 18.82], [8.327, 6.548, 23.321], [5.662, 1.3, 22.223], [9.47, 1.294, 23.739], [8.325, 3.049, 23.326], [3.29, 3.21, 18.03], [1.821, 3.052, 21.732], [1.981, 2.982, 19.582], [4.894, 4.616, 17.754], [7.077, 3.048, 21.74], [0.921, 4.802, 20.052], [9.797, 3.052, 21.936], [0.529, 8.285, 20.085], [10.044, 4.884, 18.211], [9.791, 10.048, 21.923], [7.03, 8.298, 23.69], [9.877, 8.156, 18.35], [1.821, 10.045, 21.731], [1.826, 6.548, 21.731], [6.919, 2.839, 19.608], [6.98, 6.681, 19.49], [4.216, 1.302, 23.744], [0.702, 10.385, 16.305], [3.074, 6.547, 23.319], [0.62, 3.106, 18.102], [4.096, 1.307, 17.63], [2.074, 6.679, 19.637], [6.2, 6.221, 17.756], [0.6, 1.444, 20.075], [3.12, 1.212, 19.556], [0.412, 4.802, 22.217], [10.365, 8.575, 16.404], [1.778, 8.3, 23.688], [5.805, 2.758, 17.941], [3.003, 8.453, 19.345], [8.325, 10.047, 23.32], [7.028, 1.302, 23.699], [1.896, 10.084, 19.529], [5.822, 8.243, 20.12], [4.218, 4.794, 23.738], [0.411, 8.302, 22.213], [5.66, 8.299, 22.219], [0.108, 10.132, 18.422], [5.745, 1.29, 20.197], [6.109, 4.751, 19.964], [8.669, 3.445, 18.797], [8.056, 1.006, 19.326], [0.046, 8.326, 11.921], [9.432, 5.164, 16.384], [5.017, 3.668, 13.916], [2.424, 10.472, 17.451], [9.865, 3.229, 15.266], [2.314, 4.211, 15.91], [3.928, 1.398, 15.556], [4.112, 9.225, 14.038], [0.561, 6.435, 15.481], [4.862, 4.558, 15.841], [7.269, 5.756, 15.179], [4.227, 8.072, 17.194], [6.84, 1.423, 14.062]]}, "structure_after_r2SCAN": {"cell_angstrom": [10.5, 10.5, 29.0], "elements": "O Si Si O O Si Si O O Si O O O O O O Si Si O O O O O Si O O O O O Si O O Si Si Si O O O O O Si O Si O O Si O Si O O O O O O Si Si Si O Si O Si O O O O O Si Si Si O O O O O Hf O O O O O Hf O Hf O Hf O O O O Hf O O O O O Hf O Hf Hf O Hf O O Hf Hf O O O O Hf O O Hf O O Hf Hf O Hf Hf O Hf Hf O O O Hf O O O O Hf O Hf O O Hf Hf O O O O O O O Ag O Ag Ag O Tl Ag O Tl Tl Tl", "tags": "100010010110110111110011000011111010011100101100100110011100101100100111222212212121221211222221122221211212112212211212111111212112211222111111111111111111", "positions_angstrom": [[3.271, 4.343, 9.816], [0.858, 0.258, 6.642], [0.683, 7.931, 6.295], [0.767, 7.976, 7.925], [8.984, 5.128, 11.755], [5.648, 7.048, 6.549], [1.409, 3.101, 6.708], [4.452, 6.122, 12.858], [6.904, 7.275, 5.497], [1.575, 3.22, 12.374], [1.921, 8.893, 10.238], [8.52, 2.298, 8.17], [2.211, 4.708, 12.584], [5.206, 2.762, 11.937], [2.857, 6.079, 8.014], [2.411, 2.176, 13.293], [1.422, 7.741, 11.288], [5.152, 1.682, 10.802], [7.989, 9.885, 11.598], [1.542, 6.391, 10.347], [10.346, 3.455, 6.449], [1.143, 9.414, 5.761], [2.494, 6.175, 14.815], [9.215, 8.883, 11.067], [4.306, 6.373, 5.893], [8.108, 4.556, 6.948], [7.948, 8.412, 7.582], [8.141, 2.042, 5.697], [5.32, 0.174, 11.527], [7.663, 2.607, 9.528], [0.0, 3.235, 12.731], [8.308, 7.581, 11.041], [5.204, 6.704, 11.525], [8.178, 8.204, 5.961], [6.408, 9.527, 11.156], [1.36, 10.481, 8.165], [1.685, 6.778, 5.767], [1.612, 2.685, 10.86], [6.407, 9.268, 9.573], [1.167, 1.988, 15.631], [8.206, 0.493, 6.25], [6.148, 6.028, 7.697], [8.981, 3.546, 12.192], [6.993, 0.261, 7.345], [2.334, 7.452, 12.572], [2.3, 1.35, 14.697], [1.627, 2.932, 8.295], [8.802, 3.104, 6.774], [9.907, 9.42, 9.7], [5.395, 8.51, 7.278], [6.852, 3.969, 9.2], [8.65, 2.728, 10.812], [4.162, 6.739, 10.28], [9.749, 0.4, 6.765], [2.838, 5.842, 6.42], [2.616, 2.879, 9.617], [8.056, 6.036, 10.819], [6.494, 5.799, 11.191], [6.639, 9.308, 8.014], [1.596, 1.596, 6.074], [2.851, 6.042, 13.276], [2.412, 4.269, 6.135], [5.752, 8.206, 11.872], [6.487, 1.562, 9.84], [9.667, 7.594, 5.771], [8.064, 9.692, 5.256], [2.937, 5.896, 9.606], [0.899, 9.18, 9.016], [7.376, 5.182, 8.266], [8.415, 5.916, 9.237], [8.025, 3.263, 13.433], [3.841, 1.805, 9.78], [4.26, 6.454, 21.792], [3.929, 8.203, 23.603], [2.781, 9.954, 23.178], [6.738, 4.704, 23.557], [8.636, 6.234, 18.972], [9.182, 8.206, 23.601], [6.781, 9.957, 21.598], [0.515, 6.49, 17.921], [0.117, 1.204, 22.071], [9.352, 0.977, 16.4], [5.374, 4.703, 22.079], [7.676, 8.539, 18.592], [2.784, 2.953, 23.175], [1.486, 4.709, 23.554], [1.726, 10.318, 14.487], [6.787, 6.448, 21.596], [5.157, 10.223, 17.802], [6.356, 9.932, 19.35], [4.257, 2.954, 21.784], [4.255, 9.956, 21.793], [9.508, 6.457, 21.788], [1.485, 1.204, 23.544], [9.182, 4.709, 23.604], [9.443, 1.501, 18.304], [3.234, 5.624, 18.671], [8.037, 6.454, 23.181], [5.372, 1.206, 22.082], [9.18, 1.2, 23.599], [8.035, 2.955, 23.186], [3.036, 3.128, 17.954], [1.532, 2.958, 21.591], [1.689, 2.884, 19.451], [4.64, 4.546, 17.652], [6.787, 2.954, 21.599], [0.624, 4.706, 19.916], [9.508, 2.958, 21.795], [0.221, 8.194, 19.934], [9.753, 4.784, 18.086], [9.501, 9.954, 21.782], [6.74, 8.203, 23.549], [9.592, 8.051, 18.187], [1.532, 9.951, 21.59], [1.536, 6.453, 21.591], [6.651, 2.74, 19.471], [6.711, 6.606, 19.359], [3.926, 1.208, 23.603], [0.455, 10.27, 16.153], [2.784, 6.453, 23.179], [0.35, 3.012, 17.962], [3.849, 1.219, 17.575], [1.777, 6.581, 19.494], [5.95, 6.148, 17.62], [0.294, 1.344, 19.935], [2.818, 1.108, 19.446], [0.122, 4.708, 22.076], [10.094, 8.478, 16.243], [1.488, 8.206, 23.548], [5.546, 2.679, 17.812], [2.704, 8.355, 19.238], [8.035, 9.953, 23.18], [6.738, 1.208, 23.558], [1.598, 9.977, 19.386], [5.541, 8.156, 19.982], [3.928, 4.7, 23.598], [0.121, 8.207, 22.073], [5.37, 8.205, 22.079], [-0.171, 10.033, 18.255], [5.456, 1.198, 20.045], [5.824, 4.657, 19.818], [8.396, 3.337, 18.653], [7.779, 0.913, 19.175], [0.016, 8.32, 11.908], [9.14, 5.106, 16.268], [4.879, 3.573, 13.851], [2.158, 10.374, 17.338], [9.602, 3.097, 15.214], [2.064, 4.118, 15.804], [3.728, 1.293, 15.497], [4.017, 9.256, 14.025], [0.32, 6.268, 15.313], [4.612, 4.457, 15.745], [6.999, 5.738, 15.047], [3.927, 7.978, 17.064], [6.77, 1.37, 14.091]]}, "run_times": ["melt and quench of 2 cells with the learned potential PET-MAD, 64 runs (156 atoms): 1,989 to 6,281 s each on 4 vCPUs (AMD EPYC, Intel Xeon).", "r²SCAN relaxation, 124 runs (156 atoms): 122 to 889 s each on 16 vCPUs (AMD EPYC, Intel Xeon).", "HSE06 single point, 4 runs (156 atoms): 450 to 810 s each on 16 vCPUs (AMD EPYC, Intel Xeon)."]}